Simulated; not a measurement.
{"material": "amorphous Zn₇₃Ga₁₄In₇Sn₆ oxide", "family": "amorphous oxide semiconductors", "design": {"base": "Zn", "second": "Sn", "second_percent": 6, "third": "Ga", "third_percent": 14, "fourth": "In", "fourth_percent": 7}, "nominal_atomic_percent": {"Ga": 6.47, "In": 3.23, "O": 53.81, "Sn": 2.77, "Zn": 33.72}, "method": "One cell of this glass, which learned potentials quenched from the melt and DFT then relaxed. One cell's values scatter about the glass's. Springs kept the hot anions from pairing. So fast a quench leaves more disorder than a real glass has, and the composition may really crystallise or unmix. VASP then calculated the cells in r²SCAN+rVV10 at one k-point, without spin. A cell counts as relaxed if no force is over 0.15 eV/Å. A learned potential proposes how the ions follow a strain or a field, and directions in which it slides are pinned. That can leave one cell's modulus a fifth too high. The moduli are Voigt's averages, an upper bound. Neighbours are counted within 1.32 times the cation's usual distance to its three nearest anions, and their means are over the cations. The mean bond length averages each kind of bond's median. The formation energy is from the elements' crystals and molecules, whose runs had their own cutoff and k-meshes, with no correction. The electrons' responses are plain r²SCAN's. The spectrum is of independent electrons on a finer mesh, with the empty bands raised by HSE06's shift. Tauc's line is fitted where α is 30,000 to 200,000 per cm, and no gap is given where it ends well below the cells' lowest transitions. The index is at 633 nm, from ε∞ in a finite field, with that spectrum's dispersion.", "check_against_measurements": {"summary": "Against measurements on dense films and bulk glasses of oxides and oxynitrides, this method's mean error, and its root-mean-square error in a change, were: density 1% low and 5% (45 cases); Young's modulus 18% low and 21% (29 cases); index 1% high and 3% (34 cases); dielectric constant κ 3% low and 37% (76 cases); Tauc gap 13% low and 23% (31 cases, and 1 with no value). Over amorphous materials of all sorts, they were 1% high and 2% for 50 bond lengths, and 1% high and 13% for 53 coordination numbers. No formation energy or thermal conductivity was compared.", "properties": {"density": {"bar": "met", "least_change_taken_as_resolved": "12%"}, "Young's modulus": {"bar": "missed, with an error in a change of 21% (23% among films), against a bar of 11% and 64% for predicting no change", "least_change_taken_as_resolved": "26%"}, "refractive index": {"bar": "missed, with an error in a change of 4.1% among films, against a bar of 3.5% and 19% for predicting no change", "least_change_taken_as_resolved": "7%"}, "dielectric constant κ": {"bar": "missed, with an error in a change of 37% (45% among films), against a bar of 15% and 90% for predicting no change", "least_change_taken_as_resolved": "57%"}, "mean bond length": {"bar": "missed, with an error in a change of 2.7% among films, against a bar of 2% and 22% for predicting no change", "least_change_taken_as_resolved": "4%"}, "mean coordination number": {"bar": "missed, with an error in a change of 13% (15% among films), against a bar of 10% and 69% for predicting no change", "least_change_taken_as_resolved": "17%"}}}, "atoms_in_the_cell": {"Ga": 7, "In": 3, "O": 56, "Sn": 3, "Zn": 35}, "density_g_per_cm3": 5.824, "youngs_modulus_gpa": 107.014, "mean_coordination": 4.438, "mean_bond_length_angstrom": 1.995, "formation_energy_ev_per_atom": -1.68, "bulk_modulus_gpa": 113.982, "shear_modulus_gpa": 39.826, "failures": [], "structure_from_the_learned_potential": {"cubic_cell_side_angstrom": 10.785, "positions_angstrom": {"Ga": [[4.443, 5.186, 10.364], [5.606, 10.426, 9.046], [8.146, 8.703, 10.318], [0.733, 2.338, 1.844], [5.963, 6.472, 4.956], [7.708, 5.831, 0.214], [4.273, 9.088, 7.034]], "In": [[6.528, 3.059, 9.481], [6.483, 9.792, 4.492], [3.194, 10.446, 1.38]], "O": [[4.384, 5.581, 5.482], [6.639, 1.12, 8.436], [4.993, 3.141, 3.109], [1.77, 7.98, 4.834], [0.791, 6.697, 9.284], [4.551, 3.225, 10.372], [1.548, 9.771, 0.23], [10.086, 1.262, 1.216], [8.157, 7.705, 8.797], [0.113, 4.059, 1.551], [6.064, 3.595, 7.445], [7.63, 9.984, 2.67], [7.141, 10.223, 10.279], [2.097, 1.097, 8.744], [4.768, 5.893, 1.315], [6.399, 5.305, 9.798], [5.95, 1.055, 4.864], [2.751, 10.754, 3.558], [6.864, 6.51, 6.584], [2.61, 4.809, 10.745], [7.753, 9.633, 6.126], [10.128, 7.723, 6.192], [3.707, 8.366, 2.138], [6.811, 4.955, 4.245], [9.499, 0.668, 4.51], [9.431, 5.804, 10.507], [4.192, 6.038, 8.684], [10.238, 4.657, 4.578], [8.054, 2.816, 5.825], [1.638, 5.519, 6.645], [9.482, 6.838, 3.146], [0.769, 2.163, 3.676], [2.616, 8.606, 7.81], [2.44, 5.29, 3.458], [5.551, 8.686, 8.298], [0.097, 9.516, 3.038], [4.939, 0.509, 2.162], [3.196, 2.512, 5.422], [4.217, 10.466, 10.256], [9.993, 0.045, 8.834], [0.623, 3.598, 9.572], [9.551, 9.093, 0.606], [0.605, 10.472, 6.179], [9.27, 5.099, 7.507], [0.051, 2.63, 6.682], [7.618, 4.688, 1.586], [6.792, 2.05, 0.677], [4.482, 0.088, 7.405], [3.129, 3.392, 7.984], [8.616, 2.808, 9.672], [6.441, 7.708, 3.625], [8.575, 2.907, 3.152], [4.698, 8.752, 5.295], [1.075, 6.662, 1.482], [2.306, 1.899, 0.916], [7.187, 7.571, 0.769]], "Sn": [[2.482, 2.837, 9.862], [9.833, 2.63, 4.778], [0.599, 5.302, 10.766]], "Zn": [[4.473, 4.647, 7.252], [9.889, 3.473, 8.373], [10.637, 7.986, 4.208], [5.893, 4.749, 2.448], [0.943, 0.212, 4.235], [5.502, 7.722, 1.845], [1.093, 8.65, 6.603], [8.373, 0.871, 9.284], [2.572, 10.006, 9.3], [3.629, 3.986, 4.231], [6.511, 1.73, 6.622], [8.316, 8.135, 2.41], [10.634, 10.698, 10.648], [3.473, 1.618, 7.166], [6.126, 6.856, 8.461], [4.911, 2.299, 1.315], [9.477, 10.292, 6.023], [6.65, 0.176, 1.263], [8.208, 7.922, 6.81], [6.867, 2.705, 4.072], [7.586, 4.579, 6.609], [2.366, 6.558, 8.271], [9.425, 0.05, 2.646], [1.762, 3.562, 6.513], [3.233, 8.919, 3.98], [0.502, 5.324, 3.021], [8.585, 5.08, 3.344], [2.956, 6.46, 1.935], [9.74, 6.58, 8.723], [4.147, 1.247, 4.039], [2.6, 6.31, 5.15], [0.466, 0.951, 7.681], [8.578, 2.826, 1.123], [10.521, 5.746, 6.168], [0.486, 8.473, 1.343]]}}, "structure_relaxed_by_dft": {"cubic_cell_side_angstrom": 10.763, "positions_angstrom": {"Ga": [[4.437, 5.163, 10.351], [5.595, 10.405, 9.024], [8.136, 8.69, 10.297], [0.734, 2.334, 1.843], [5.927, 6.5, 4.951], [7.699, 5.816, 0.222], [4.268, 9.037, 7.016]], "In": [[6.519, 3.05, 9.452], [6.47, 9.78, 4.462], [3.189, 10.438, 1.375]], "O": [[4.359, 5.572, 5.467], [6.622, 1.122, 8.411], [4.982, 3.136, 3.109], [1.76, 7.972, 4.829], [0.793, 6.681, 9.264], [4.538, 3.197, 10.342], [1.55, 9.747, 0.23], [10.066, 1.26, 1.2], [8.143, 7.692, 8.772], [0.083, 4.048, 1.544], [6.05, 3.589, 7.422], [7.622, 9.972, 2.662], [7.132, 10.213, 10.258], [2.094, 1.084, 8.737], [4.762, 5.883, 1.32], [6.389, 5.278, 9.786], [5.932, 1.042, 4.855], [2.747, 10.73, 3.544], [6.841, 6.507, 6.576], [2.6, 4.786, 10.736], [7.719, 9.629, 6.11], [10.096, 7.721, 6.186], [3.696, 8.356, 2.122], [6.791, 4.956, 4.262], [9.488, 0.654, 4.509], [9.419, 5.799, 10.479], [4.185, 6.022, 8.674], [10.214, 4.645, 4.572], [8.041, 2.805, 5.815], [1.624, 5.512, 6.637], [9.472, 6.824, 3.145], [0.778, 2.165, 3.678], [2.607, 8.568, 7.798], [2.427, 5.277, 3.45], [5.543, 8.653, 8.296], [0.103, 9.504, 3.032], [4.94, 0.501, 2.163], [3.177, 2.502, 5.409], [4.203, 10.452, 10.238], [9.964, 0.017, 8.786], [0.619, 3.583, 9.554], [9.542, 9.079, 0.607], [0.625, 10.457, 6.176], [9.237, 5.099, 7.481], [0.044, 2.626, 6.667], [7.609, 4.683, 1.606], [6.79, 2.068, 0.675], [4.463, 0.067, 7.372], [3.117, 3.38, 7.961], [8.606, 2.801, 9.646], [6.441, 7.703, 3.591], [8.558, 2.89, 3.147], [4.714, 8.663, 5.28], [1.072, 6.644, 1.482], [2.31, 1.885, 0.921], [7.168, 7.562, 0.763]], "Sn": [[2.478, 2.823, 9.84], [9.812, 2.619, 4.768], [0.599, 5.291, 10.744]], "Zn": [[4.461, 4.638, 7.23], [9.865, 3.469, 8.34], [10.611, 7.984, 4.204], [5.882, 4.756, 2.466], [0.945, 0.212, 4.237], [5.489, 7.728, 1.807], [1.083, 8.633, 6.602], [8.359, 0.862, 9.274], [2.563, 9.962, 9.276], [3.617, 3.98, 4.226], [6.508, 1.72, 6.599], [8.29, 8.115, 2.414], [10.617, 10.673, 10.613], [3.469, 1.606, 7.148], [6.123, 6.822, 8.454], [4.911, 2.298, 1.316], [9.459, 10.281, 6.039], [6.648, 0.191, 1.258], [8.174, 7.924, 6.799], [6.845, 2.681, 4.051], [7.559, 4.579, 6.56], [2.37, 6.537, 8.257], [9.406, 0.058, 2.638], [1.751, 3.561, 6.496], [3.23, 8.897, 3.974], [0.489, 5.318, 3.014], [8.563, 5.075, 3.361], [2.952, 6.451, 1.938], [9.725, 6.576, 8.691], [4.132, 1.248, 4.032], [2.583, 6.303, 5.139], [0.474, 0.961, 7.671], [8.589, 2.838, 1.112], [10.49, 5.747, 6.149], [0.49, 8.456, 1.351]]}}, "run_times": ["melt and quench on the learned potential PET-MAD-S 1.6 (with VASP's single points, to correct its pressure), 6 runs (99 to 104 atoms): 2,505 to 4,901 s each on 16 vCPUs (AMD EPYC, Intel Xeon).", "r²SCAN+rVV10 relaxation in VASP, 6 runs (99 to 104 atoms): 835 to 2,066 s each on 16 vCPUs (AMD EPYC, Intel Xeon).", "r²SCAN response to a field in VASP, 4 runs (99 to 102 atoms): 2,186 to 3,688 s each on 16 vCPUs (AMD EPYC, Intel Xeon).", "r²SCAN+rVV10 force constants in VASP, 4 runs (99 to 102 atoms): 1,523 to 5,785 s each on 16 vCPUs (AMD EPYC, Intel Xeon).", "r²SCAN+rVV10 elastic constants in VASP, 6 runs (99 to 104 atoms): 2,252 to 5,359 s each on 16 vCPUs (AMD EPYC).", "HSE06 levels in VASP, 4 runs (99 to 102 atoms): 362 to 497 s each on 16 vCPUs (AMD EPYC, Intel Xeon).", "r²SCAN optical spectrum in VASP, 4 runs (99 to 102 atoms): 1,782 to 2,990 s each on 16 vCPUs (AMD EPYC).", "r²SCAN response to a field in VASP (again, by damped steps, as the Born charges had missed their sum rule) (102 atoms): 3,782 s on 16 vCPUs (Intel Xeon)."]}